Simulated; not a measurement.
{"material": "amorphous SiO₂/largely crystalline HfO₂ with an oxide layer of 75% Ge and 25% Al", "family": "dipole layers between amorphous silica and largely crystalline hafnia", "design": {"dopant": "Ge", "codopant": "Al", "share": 25}, "added_cations_1e14_per_cm2": {"Al": 1.81, "Ge": 5.44}, "method": "Learned potentials made this structure. NEP89 quenched the two films, and PET-MAD relaxed them, and then, with every mass set to 25 u, melted the middle of the stack at 5000 K, held it at 3200 K for 4.5 ps, cooled it to 1400 K in 9 ps and then to 100 K, and relaxed it. r²SCAN at 500 eV (PAW, Γ point, dipole correction) then relaxed it for up to 12 steps, towards 0.12 eV/Å. Atoms tagged 0 stayed where the potentials put them, and those tagged 2 moved as one body. The undoped stacks' and crystalline oxides' values were calculated beforehand in the DFT code, with the same PAW files. A threshold shift is the vacuum step of a blank, which is the same stack with a layer of HfO₂, less this stack's.", "check_against_measurements": "This method missed its check: for six elements, differences between mean shifts were 0.32 V off, where 0.25 was allowed and predicting no change gives 0.44. That supports a large change's direction, and not its size. The other quantities are unchecked. Measured with Al alone, in other stacks: +40 mV for each 10¹⁴/cm² (Suarez-Segovia et al., IEEE Electron Device Letters), and +0.12 V for 0.56 nm of its oxide (Zheng et al., IEEE Transactions on Electron Devices, 2022). No measured shift was compared for Ge.", "limits": "There is no silicon channel, gate metal or fixed charge, and the layer was put at the interface by hand. The potentials have no explicit long-range electrostatics. PET-MAD's energies favour large dipoles more than r²SCAN's do, so it probably exaggerates differences between layers. The slab's free faces can set its gap. The melt's height is fixed by an assumed volume for each oxide, which the added thickness mostly repeats.", "note": "This is one small glass. Its step scatters from glass to glass by 0.6 to 1.2 V, depending on the layer, so only the mean of many is a prediction. A state's shares are as the DFT code divides it among the atoms, and another division would give other shares.", "zero_of_the_shifts": "The blank only adds HfO₂ to HfO₂, which should shift nothing, yet its vacuum step lies 0.26 ± 0.05 V from that of the stack with no layer, for an unknown cause. So the zero of these shifts is unsure by about that much, and those from the blank were mostly more negative than the measured ones.", "threshold_shift_of_all_cells_V": {"mean": 0.017, "standard_error": 0.077, "cells": 126, "mean_from_the_stack_with_no_layer": 0.277}, "r2SCAN": {"vacuum_step_hafnia_less_silica_eV": -1.977, "slab_gap_eV": 3.696, "highest_filled_state_shares": {"O": 0.95, "Si": 0.01, "Hf": 0.02, "Ge": 0.02, "Al": 0.0}, "lowest_empty_state_shares": {"O": 0.39, "Si": 0.0, "Hf": 0.6, "Ge": 0.01, "Al": 0.0}, "threshold_shift_V": 0.302, "largest_force_left_eV_per_angstrom": 0.071, "dopants": {"Al": {"effective_coordination_number": 3.85, "oxygen_bond_angstrom": 1.76, "share_of_its_oxygens_on_Si": 0.33, "share_of_its_oxygens_on_Hf": 0.5}, "Ge": {"effective_coordination_number": 4.09, "oxygen_bond_angstrom": 1.783, "share_of_its_oxygens_on_Si": 0.1, "share_of_its_oxygens_on_Hf": 0.67}}, "Si_O_Si_bridges": 42, "oxygens_on_one_Si": 12, "O_O_bonds": 0}, "structure_from_the_learned_potentials": {"cell_angstrom": [10.5, 10.5, 29.0], "elements": "O O O Si O O O Si Si Si O O O O Si O O O O O O O O O O Si Si O O O Si Si O Si O O Si O O O Si Si Si O Si O O Si O O O O O O O O Si O Si O O Si Si O Si O Si Si O Si O O O Hf O O Hf O O Hf O O O Hf O O Hf Hf Hf O O Hf Hf O O O Hf Hf O O O O O O O Hf O Hf Hf Hf O O O O O O O Hf O O Hf O O Hf O Hf O O O Hf Hf O Hf O O O O O O O O Hf Hf O O O O Ge Ge O Al O O O O O O O O Ge O Ge Ge Ge O O Al", "tags": "10011101101011011000001010011010111000100000101001110010001011000011011122122111111212222111221121222212211112121222111122112111111121211222212111111111111111111111111", "positions_angstrom": [[8.975, 9.571, 11.57], [8.244, 7.063, 5.13], [1.873, 1.411, 6.949], [2.236, 5.527, 13.198], [3.621, 5.788, 12.354], [2.493, 6.562, 10.143], [1.326, 9.439, 7.218], [6.727, 6.158, 10.572], [9.792, 2.607, 9.601], [7.905, 9.722, 8.426], [2.552, 2.846, 12.162], [9.821, 8.393, 6.408], [7.198, 5.057, 11.7], [1.17, 4.958, 12.092], [4.308, 3.884, 6.339], [3.684, 0.746, 11.459], [4.834, 3.075, 10.737], [9.495, 9.501, 8.755], [7.973, 9.884, 5.215], [5.726, 4.216, 5.615], [7.394, 2.097, 5.482], [3.8, 10.243, 7.444], [0.548, 2.928, 10.509], [7.485, 3.846, 7.532], [7.436, 5.99, 9.162], [7.238, 3.66, 5.919], [0.405, 1.994, 6.699], [2.67, 4.101, 9.882], [4.731, 2.535, 13.42], [1.698, 5.361, 7.685], [3.971, 9.649, 17.105], [2.68, 9.256, 8.066], [5.15, 5.989, 10.26], [2.388, 10.296, 11.129], [9.048, 1.464, 10.508], [7.784, 0.582, 7.545], [1.443, 4.853, 6.155], [3.001, 4.612, 5.644], [5.271, 10.055, 16.247], [8.394, 4.509, 5.14], [8.338, 4.94, 8.39], [3.43, 1.327, 7.339], [1.965, 6.646, 8.624], [0.536, 7.417, 8.682], [7.425, 9.198, 11.255], [4.382, 4.26, 7.942], [9.079, 4.052, 9.497], [0.031, 8.687, 7.811], [7.431, 8.528, 7.387], [2.566, 9.612, 9.663], [4.322, 8.109, 11.439], [0.328, 9.09, 14.98], [0.649, 3.451, 6.062], [0.347, 5.81, 5.352], [7.055, 9.773, 9.776], [4.195, 2.248, 6.252], [9.213, 5.822, 5.667], [9.158, 5.789, 7.294], [4.057, 2.264, 11.972], [9.852, 1.128, 5.818], [7.231, 7.574, 11.166], [1.714, 3.759, 11.154], [8.248, 0.815, 5.991], [3.086, 7.684, 8.006], [8.273, 8.459, 5.972], [10.147, 2.132, 8.094], [3.856, 6.649, 10.999], [4.023, 3.41, 9.332], [3.798, 1.894, 8.811], [9.849, 0.447, 11.53], [2.224, 9.452, 12.517], [3.677, 2.763, 19.196], [9.097, 1.038, 21.594], [5.174, 9.874, 22.295], [9.322, 8.221, 17.392], [3.9, 2.732, 23.492], [5.373, 6.195, 21.982], [2.236, 9.477, 20.07], [9.501, 7.87, 21.205], [7.961, 4.783, 19.453], [7.203, 9.257, 20.894], [4.083, 8.143, 17.828], [0.919, 0.724, 18.266], [2.793, 7.758, 23.239], [8.371, 0.72, 17.644], [1.005, 4.408, 21.799], [5.267, 2.662, 21.952], [7.727, 0.995, 23.13], [0.336, 6.404, 21.782], [8.139, 9.936, 14.904], [6.342, 7.609, 16.341], [7.636, 0.457, 19.576], [2.553, 4.411, 23.102], [3.354, 9.712, 23.687], [8.895, 3.956, 21.27], [7.354, 6.585, 20.98], [10.435, 2.606, 22.059], [9.891, 2.155, 17.482], [5.972, 8.143, 22.784], [6.822, 5.982, 23.479], [3.759, 4.315, 21.456], [6.287, 4.38, 21.575], [2.837, 3.2, 16.36], [8.687, 9.516, 23.092], [1.099, 8.353, 22.329], [0.564, 9.529, 17.174], [3.064, 5.346, 18.15], [5.309, 6.281, 17.921], [2.273, 4.191, 19.819], [7.948, 7.617, 22.654], [4.687, 6.521, 19.813], [9.096, 2.665, 23.612], [0.801, 5.811, 16.392], [1.422, 2.741, 23.664], [1.523, 6.166, 23.543], [1.077, 0.749, 22.124], [8.703, 3.097, 18.782], [7.13, 9.478, 16.543], [6.226, 6.867, 13.57], [1.173, 7.796, 18.144], [10.184, 9.845, 21.53], [3.827, 7.785, 21.58], [7.145, 6.564, 18.565], [2.48, 0.879, 19.576], [6.111, 0.052, 23.87], [2.206, 8.65, 14.246], [5.351, 2.611, 16.559], [0.937, 3.74, 18.181], [4.273, 8.217, 14.293], [2.894, 7.652, 19.52], [8.172, 7.991, 19.548], [6.143, 1.801, 19.337], [7.859, 4.308, 22.977], [9.492, 9.838, 19.656], [6.39, 0.934, 21.565], [1.798, 6.191, 20.342], [9.619, 6.129, 19.282], [6.621, 2.747, 23.46], [9.252, 6.041, 22.99], [3.777, 0.936, 21.616], [3.978, 6.023, 23.501], [4.378, 3.627, 15.104], [2.652, 1.131, 23.263], [8.746, 5.496, 16.98], [6.94, 4.381, 14.7], [0.859, 0.358, 10.979], [9.935, 0.89, 13.113], [8.64, 4.617, 15.478], [9.734, 10.488, 14.587], [6.433, 9.631, 12.436], [5.317, 8.375, 12.813], [4.764, 5.568, 15.933], [9.417, 3.124, 15.796], [6.018, 4.379, 18.55], [1.379, 2.446, 20.397], [10.439, 0.748, 16.003], [2.712, 4.609, 14.4], [2.54, 9.51, 16.249], [1.645, 6.896, 13.788], [10.174, 6.584, 17.586], [6.941, 9.356, 18.535], [7.366, 5.499, 13.359], [1.949, 4.573, 16.933], [5.222, 2.789, 18.257], [8.992, 5.635, 14.033], [3.795, 0.287, 18.223], [5.31, 7.001, 15.092]]}, "structure_after_r2SCAN": {"cell_angstrom": [10.5, 10.5, 29.0], "elements": "O O O Si O O O Si Si Si O O O O Si O O O O O O O O O O Si Si O O O Si Si O Si O O Si O O O Si Si Si O Si O O Si O O O O O O O O Si O Si O O Si Si O Si O Si Si O Si O O O Hf O O Hf O O Hf O O O Hf O O Hf Hf Hf O O Hf Hf O O O Hf Hf O O O O O O O Hf O Hf Hf Hf O O O O O O O Hf O O Hf O O Hf O Hf O O O Hf Hf O Hf O O O O O O O O Hf Hf O O O O Ge Ge O Al O O O O O O O O Ge O Ge Ge Ge O O Al", "tags": "10011101101011011000001010011010111000100000101001110010001011000011011122122111111212222111221121222212211112121222111122112111111121211222212111111111111111111111111", "positions_angstrom": [[8.945, 9.596, 11.576], [8.244, 7.063, 5.13], [1.873, 1.411, 6.949], [2.179, 5.574, 13.157], [3.596, 5.828, 12.359], [2.487, 6.558, 10.141], [1.326, 9.439, 7.218], [6.717, 6.195, 10.559], [9.783, 2.616, 9.591], [7.905, 9.722, 8.426], [2.526, 2.886, 12.151], [9.821, 8.393, 6.408], [7.155, 5.107, 11.708], [1.144, 5.008, 12.027], [4.308, 3.884, 6.339], [3.651, 0.782, 11.463], [4.813, 3.108, 10.739], [9.495, 9.501, 8.755], [7.973, 9.884, 5.215], [5.726, 4.216, 5.615], [7.394, 2.097, 5.482], [3.8, 10.243, 7.444], [0.53, 2.924, 10.515], [7.485, 3.846, 7.532], [7.429, 5.988, 9.159], [7.238, 3.66, 5.919], [0.405, 1.994, 6.699], [2.645, 4.094, 9.851], [4.683, 2.589, 13.427], [1.698, 5.361, 7.685], [3.816, 9.769, 17.087], [2.68, 9.256, 8.066], [5.139, 6.036, 10.254], [2.359, 10.333, 11.11], [9.016, 1.483, 10.484], [7.784, 0.582, 7.545], [1.443, 4.853, 6.155], [3.001, 4.612, 5.644], [5.106, 10.172, 16.216], [8.394, 4.509, 5.14], [8.338, 4.94, 8.39], [3.43, 1.327, 7.339], [1.965, 6.646, 8.624], [0.536, 7.417, 8.682], [7.397, 9.225, 11.247], [4.382, 4.26, 7.942], [9.089, 4.069, 9.495], [0.031, 8.687, 7.811], [7.431, 8.528, 7.387], [2.553, 9.631, 9.658], [4.271, 8.155, 11.412], [0.209, 9.151, 14.932], [0.649, 3.451, 6.062], [0.347, 5.81, 5.352], [7.04, 9.79, 9.764], [4.195, 2.248, 6.252], [9.213, 5.822, 5.667], [9.158, 5.789, 7.294], [4.031, 2.305, 11.975], [9.852, 1.128, 5.818], [7.239, 7.601, 11.155], [1.692, 3.78, 11.129], [8.248, 0.815, 5.991], [3.086, 7.684, 8.006], [8.273, 8.459, 5.972], [10.147, 2.132, 8.094], [3.844, 6.678, 10.996], [4.01, 3.41, 9.325], [3.798, 1.894, 8.811], [9.816, 0.472, 11.504], [2.178, 9.5, 12.503], [3.463, 2.878, 19.19], [8.814, 1.134, 21.551], [4.89, 9.971, 22.252], [9.145, 8.335, 17.328], [3.616, 2.828, 23.449], [5.089, 6.292, 21.939], [2.053, 9.573, 19.971], [9.226, 7.982, 21.177], [7.739, 4.87, 19.398], [6.943, 9.354, 20.856], [3.916, 8.274, 17.826], [0.704, 0.811, 18.218], [2.509, 7.854, 23.196], [8.114, 0.828, 17.597], [0.722, 4.504, 21.756], [4.983, 2.758, 21.909], [7.443, 1.092, 23.087], [0.052, 6.5, 21.739], [7.996, 9.99, 14.837], [6.197, 7.74, 16.326], [7.392, 0.554, 19.538], [2.269, 4.507, 23.058], [3.07, 9.809, 23.644], [8.613, 4.046, 21.227], [7.091, 6.68, 20.942], [10.151, 2.702, 22.016], [9.691, 2.24, 17.439], [5.689, 8.24, 22.741], [6.538, 6.079, 23.436], [3.476, 4.411, 21.413], [6.004, 4.477, 21.532], [2.758, 3.348, 16.392], [8.403, 9.612, 23.049], [0.815, 8.449, 22.286], [0.411, 9.613, 17.12], [2.824, 5.497, 18.136], [5.117, 6.405, 17.885], [2.021, 4.294, 19.786], [7.664, 7.713, 22.61], [4.475, 6.614, 19.789], [8.812, 2.761, 23.569], [0.601, 5.9, 16.352], [1.138, 2.837, 23.621], [1.24, 6.263, 23.5], [0.793, 0.845, 22.081], [8.511, 3.199, 18.73], [6.98, 9.627, 16.506], [6.138, 6.976, 13.548], [0.965, 7.862, 18.106], [9.901, 9.942, 21.488], [3.543, 7.881, 21.538], [6.944, 6.654, 18.525], [2.262, 0.986, 19.526], [5.827, 0.148, 23.827], [2.107, 8.716, 14.227], [5.21, 2.686, 16.536], [0.742, 3.813, 18.111], [4.179, 8.32, 14.266], [2.679, 7.713, 19.478], [7.919, 8.088, 19.519], [5.932, 1.94, 19.32], [7.576, 4.405, 22.934], [9.246, 9.944, 19.613], [6.106, 1.03, 21.522], [1.554, 6.292, 20.336], [9.408, 6.233, 19.274], [6.337, 2.844, 23.417], [8.968, 6.137, 22.946], [3.493, 1.032, 21.573], [3.694, 6.12, 23.458], [4.285, 3.73, 15.084], [2.369, 1.228, 23.22], [8.573, 5.597, 16.985], [6.831, 4.508, 14.686], [0.823, 0.373, 10.947], [9.898, 0.935, 13.082], [8.518, 4.737, 15.474], [9.597, 10.522, 14.528], [6.381, 9.68, 12.394], [5.223, 8.478, 12.797], [4.629, 5.682, 15.892], [9.292, 3.235, 15.76], [5.792, 4.488, 18.504], [1.126, 2.544, 20.353], [10.216, 0.799, 15.975], [2.59, 4.631, 14.362], [2.393, 9.596, 16.225], [1.606, 6.951, 13.75], [9.99, 6.694, 17.572], [6.723, 9.448, 18.492], [7.287, 5.622, 13.346], [1.767, 4.677, 16.89], [4.994, 2.896, 18.227], [8.897, 5.776, 14.054], [3.608, 0.434, 18.175], [5.216, 7.105, 15.065]]}, "run_times": ["melt and quench of 2 cells with the learned potential PET-MAD, 64 runs (167 atoms): 1,915 to 5,042 s each on 4 vCPUs (AMD EPYC, Intel Xeon).", "r²SCAN relaxation, 128 runs (167 atoms): 102 to 1,306 s each on 16 vCPUs (AMD EPYC, Intel Xeon).", "HSE06 single point, 4 runs (167 atoms): 376 to 426 s each on 16 vCPUs (AMD EPYC)."]}